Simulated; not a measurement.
{"formula": "AgIn2Se4", "space_group": "P-42m", "property": "electric field gradients and quadrupole couplings", "method": {"name": "r²SCAN+rVV10", "program": "dft", "known_error": "In our tests on 74 crystals, 83 quadrupole couplings of various elements lay typically 10% from the measured ones, and within 25% four times in five, though small ones can be far off."}, "notes": ["The gradients are for atoms at rest. Vzz is the tensor's principal value of largest size. A coupling is the size of eQVzz/h, for the isotope's tabulated quadrupole moment Q (Stone, IAEA, INDC(NDS)-0833, 2021).", "Spin–orbit coupling is left out, which can move the gradients at and beside In. In our tests it moved some heavy elements' by next to nothing, and Bi's in Bi₂Se₃ by over half."], "caution": "Some of these results are doubtful; see the notes after them.", "values": {"sites": {"Ag": {"Vzz_1e21_V_per_m2": -1.07, "asymmetry": 0.0}, "In": {"Vzz_1e21_V_per_m2": 4.16, "asymmetry": 0.41, "Vzz_axis": "at right angles to c", "isotope": "115In", "quadrupole_coupling_size_MHz": 77.6, "highest_NQR_line_MHz": 12.8}, "Se": {"Vzz_1e21_V_per_m2": 6.27, "asymmetry": 0.95}}}, "structure": {"cell": {"a": 5.59, "c": 6.255}, "sites": [["Ag", "1a", 0, 0, 0], ["In", "2f", 0.5, 0, 0.5], ["Se", "4n", 0.2735, 0.2735, 0.2341]], "relaxed_in": "r²SCAN+rVV10", "starting_structure": "a calculated one from the Alexandria database"}, "ground_state": {"method": "r²SCAN+rVV10", "program": "dft", "energy_above_hull_meV_per_atom": 88, "magnetic_order": "none"}, "notes_on_the_results": {"notes": ["By Löwdin's projections, In's p orbital along the axis of Vzz holds 0.52 electrons, and the two across it 0.54 each on average. These counts move charge from anions to cations, so they compare only between sites with like neighbours, and to about 0.03 electron. In our tests an imbalance of under 0.2 electron followed the gradient poorly.", "At Ag and Se, a coarser mesh of k-points may change the gradient by up to a quarter, or by 0.04 × 10²¹ V/m² where it is small.", "Where the asymmetry is near 1, Vzz's sign and axis say little."]}, "run_times": {"this_property": ["r²SCAN+rVV10 single point with electric field gradients (7 atoms, 2,016 k-points): 22 s on 16 vCPUs (AMD EPYC).", "r²SCAN+rVV10 single point with electric field gradients (7 atoms, 896 k-points): 43 s on 4 vCPUs (Intel Xeon).", "r²SCAN+rVV10 single point (7 atoms, 490 k-points): 33 s on 4 vCPUs (Intel Xeon).", "Together these used 11 vCPU-minutes."]}}